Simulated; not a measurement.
{"property": "binding energies and charge levels of a defect pair", "host": "α-quartz SiO₂", "formula": "SiO2", "space_group": "P3_221", "defect": "Zr on a site of Si next to a vacancy of Si", "symbol": "Zr_Si–v_Si", "method": "The defects' values and the gaps are calculated by DFT, and not measured. The main ones are the hybrid HSE06's, with PBE0's and r²SCAN's beside them where those were obtained. The program is the DFT code, a plane-wave PAW code, at 420 eV, with one mean-value k-point in each supercell. In every functional the cell is held at r²SCAN's lattice, and the host's sites and the distances between them are r²SCAN's. At each charge r²SCAN relaxed many starts in the small cell (sites, bonds made or broken, spins and random moves), and the best of those in the main cell. HSE06 then relaxed the best few at the charges that might be stable, with further starts where a carrier might settle on one atom. PBE0, whose gap is wider, relaxed HSE06's lowest states again. Charged cells have Kumagai and Oba's correction (Phys. Rev. B 89, 195205), by our own code, with the static permittivity. Band edges are the perfect crystal's in the same functional, a hybrid's from a coarse mesh plus r²SCAN's change to a fine one, and they aren't shifted to the measured gap. As a check of the size, r²SCAN's lowest structures were relaxed again in the large cell. There is no spin–orbit coupling, dispersion term or vibrational energy. Each run's spin is collinear and fixed. Open shells with no net spin were tried only on dangling bonds in a covalent crystal, or where some moments had turned over by themselves. Holes on separate anions were mostly tried only with parallel spins, so their net spin is undecided.", "known_error": "Against 60 measured levels of pairs, most of them in Si and none a deep one in an oxide, this method's HSE06 missed by 0.09 eV on average and by at most 0.42, so close levels or spins may be in the wrong order, and 14 of the 60 came out metastable or at or beyond a band's edge. Against 18 measured binding energies HSE06 missed by 0.21 eV on average and by at most 0.74, nearly always binding too strongly. Other functionals' values weren't checked against measurements. Levels in wide-gap oxides and nitrides are probably less sure, since they move with the share of exact exchange. The large cell moved about 95% of r²SCAN's levels and bindings by 0.09 eV or less, though it tends to move a layered host's further. Searching 61 defects again, with three times the random moves, found a lower state in HSE06 for 5 of them, by 0.2 to 0.5 eV, and at 7 of 183 stable charges.", "definitions": "The two parts are nearest neighbours of their kinds of site, except where an atom has left its site and joins them, and an interstitial lies beside its partner or on an atom beside it. A binding energy is the separate parts' energy less the pair's, so it's positive where they attract. At a fixed charge the parts share it in the cheapest way that their counted states allow, which may leave a hole (h⁺) or an electron (e⁻) to the crystal. At a given Fermi level each has its own stable charge, and electrons come and go at that level. A neutral defect is the lowest of its neutral state and its charged ones with their carriers given to the crystal, at the band's edge or self-trapped. Each charge has the lowest sites, shape and spin that were found for it, so a level may join states on unlike sites. Levels are thermodynamic. Stable charges, structures and unlabelled values are HSE06's. A level at or just beyond an edge is of a localised state, and may lie inside the real gap, above all where HSE06's is too narrow. Another functional's values are for the same charges, from its own valence band, and may lie outside its own gap. They're left out where no such state was obtained in it, or its lowest isn't counted. A state isn't counted if a carrier has over 30% of its weight spread on the far half of the atoms, so shallow, hydrogen-like levels are missing, and such a donor or acceptor shows as charged across the gap. Nor is one in which the host breaks down at an extreme charge, by joining its anions with more holes than the parts bring or by further atoms leaving their sites, though most that have a milder charge's shape do count, as do most pairs with v_O at +2. Such states weren't searched in full. A state's energy is its cell's less the perfect cell's, with its electrons exchanged at the valence band's top and no reservoir for its atoms. Its nearest atoms are in Å from its middle. An atom's moment is the spin in its share of the cell, which can be a neighbour's dangling bond's. A small v is a vacancy.", "notes_with_values_in_HSE06_unless_they_name_another_method": ["Some of these results are doubtful; see the notes after them."], "band_gap_eV": {"HSE06": 7.78, "PBE0": 8.55, "r2SCAN": 6.6}, "binding_energies": {"at_fixed_charge": [{"reaction": "Zr_Si(0) + v_Si(0) + h⁺ → Zr_Si–v_Si(+1)", "doubt": "Undecided, since in HSE06 it would move by -1.3 eV with the rearranged states that aren't counted.", "binding_eV": {"HSE06": 3.56}}, {"reaction": "Zr_Si(0) + v_Si(0) → Zr_Si–v_Si(0)", "binding_eV": {"HSE06": 2.5, "PBE0": 2.51, "r2SCAN": 2.58}}, {"reaction": "Zr_Si(0) + v_Si(-1) → Zr_Si–v_Si(-1)", "binding_eV": {"HSE06": 4.27, "PBE0": 4.29, "r2SCAN": 4.22, "r2SCAN_in_the_large_cell": 4.0}}, {"reaction": "Zr_Si(0) + v_Si(-2) → Zr_Si–v_Si(-2)", "doubt": "Undecided, since in HSE06 it would move by +1.6 eV with the rearranged states that aren't counted.", "binding_eV": {"HSE06": 2.54, "PBE0": 2.55, "r2SCAN": 2.57, "r2SCAN_in_the_large_cell": 2.83}}, {"reaction": "Zr_Si(0) + v_Si(-4) → Zr_Si–v_Si(-4)", "binding_eV": {"HSE06": 1.46, "PBE0": 1.48, "r2SCAN": 1.57, "r2SCAN_in_the_large_cell": 1.35}}], "by_fermi_level_in_HSE06": [{"fermi_level": "the valence band's top", "reaction": "Zr_Si(0) + v_Si(0) → Zr_Si–v_Si(+1) + e⁻", "doubt": "Undecided, since in HSE06 it would move by -2.8 eV with the rearranged states that aren't counted.", "binding_eV": {"HSE06": 3.56}}, {"fermi_level": "mid-gap", "reaction": "Zr_Si(0) + v_Si(0) + e⁻ → Zr_Si–v_Si(-1)", "binding_eV": {"HSE06": 3.82}}, {"fermi_level": "the conduction band's bottom", "reaction": "Zr_Si(-1) + v_Si(-4) → Zr_Si–v_Si(-4) + e⁻", "binding_eV": {"HSE06": 1.18}}], "between_neutral_defects_in_HSE06": {"binding_eV": {"HSE06": 2.5}, "with_their_carriers_in_the_crystal": []}}, "stable_charges_in_HSE06": [1, 0, -1, -2, -4], "charge_transition_levels": [{"transition": "(+1/0)", "above_valence_band_eV": {"HSE06": 1.06, "r2SCAN": 0.3}, "below_conduction_band_in_HSE06_eV": 6.72}, {"transition": "(0/-1)", "above_valence_band_eV": {"HSE06": 2.56, "PBE0": 2.95, "r2SCAN": 1.65, "r2SCAN_in_the_large_cell": 1.7}, "below_conduction_band_in_HSE06_eV": 5.22}, {"transition": "(-1/-2)", "above_valence_band_eV": {"HSE06": 5.92, "PBE0": 6.32, "r2SCAN": 5.0, "r2SCAN_in_the_large_cell": 4.76}, "below_conduction_band_in_HSE06_eV": 1.86}, {"transition": "(-2/-4)", "above_valence_band_eV": {"HSE06": 5.95, "PBE0": 6.34, "r2SCAN": 4.98, "r2SCAN_in_the_large_cell": 5.06}, "below_conduction_band_in_HSE06_eV": 1.83}], "levels_of_metastable_charges_between": [{"transition": "(-2/-3)", "above_valence_band_eV": {"HSE06": 6.21, "r2SCAN": 5.0}, "below_conduction_band_in_HSE06_eV": 1.57}, {"transition": "(-3/-4)", "above_valence_band_eV": {"HSE06": 5.7, "r2SCAN": 4.96}, "below_conduction_band_in_HSE06_eV": 2.09}], "parts_alone": {"Zr_Si": {"stable_charges_in_HSE06": [0, -1], "charge_transition_levels": [{"transition": "(0/-1)", "above_valence_band_eV": {"HSE06": 7.5, "PBE0": 7.9, "r2SCAN": 6.55, "r2SCAN_in_the_large_cell": 6.57}, "below_conduction_band_in_HSE06_eV": 0.28}]}, "v_Si": {"stable_charges_in_HSE06": [0, -2, -3, -4], "charge_transition_levels": [{"transition": "(0/-2)", "above_valence_band_eV": {"HSE06": 4.26, "PBE0": 4.66, "r2SCAN": 3.32}, "below_conduction_band_in_HSE06_eV": 3.52}, {"transition": "(-2/-3)", "above_valence_band_eV": {"HSE06": 5.4, "PBE0": 5.79, "r2SCAN": 4.24, "r2SCAN_in_the_large_cell": 4.29}, "below_conduction_band_in_HSE06_eV": 2.39}, {"transition": "(-3/-4)", "above_valence_band_eV": {"HSE06": 5.43, "PBE0": 5.83, "r2SCAN": 4.71, "r2SCAN_in_the_large_cell": 4.36}, "below_conduction_band_in_HSE06_eV": 2.35}], "levels_of_metastable_charges_between": [{"transition": "(0/-1)", "above_valence_band_eV": {"HSE06": 4.34, "PBE0": 4.73, "r2SCAN": 3.29}, "below_conduction_band_in_HSE06_eV": 3.44}, {"transition": "(-1/-2)", "above_valence_band_eV": {"HSE06": 4.19, "PBE0": 4.59, "r2SCAN": 3.35, "r2SCAN_in_the_large_cell": 3.59}, "below_conduction_band_in_HSE06_eV": 3.59}]}}, "states": [{"method": "HSE06", "charge": 1, "stable_for_fermi_levels_eV": [0.0, 1.06], "net_spin_μB": 1, "structure": "One O lies between the sites, with 2 O at 1.41 to 1.43 Å and 1 Zr at 2.44 Å. One Zr lies 0.67 Å from a 4-fold site of Si, with 6 O at 1.89 to 2.75 Å. A 4-fold site of Si is empty, 1.30 Å from the O and 2.41 Å from the Zr. Those two atoms are 2.44 Å apart. Its largest moments, in μB, are 0.88 on O.", "energy_eV": {"HSE06": -2902.689}, "of_which_Kumagai_Oba_correction_eV": 0.379, "nearest_atoms": ["O 0.22 1.00 -0.13", "Zr 0.51 -1.25 0.77", "O -1.09 0.97 0.46", "O 0.08 0.95 -1.53", "O -1.32 -1.28 -0.95", "O 0.88 -2.81 -0.24", "O -0.52 -2.04 2.16", "O 2.14 -1.22 1.81"]}, {"method": "HSE06", "charge": 0, "stable_for_fermi_levels_eV": [1.06, 2.56], "net_spin_μB": 0, "structure": "One O lies between the sites, with 2 O at 1.41 to 1.43 Å and 1 Zr at 2.52 Å. One Zr lies about midway between a 4-fold site of Si and a 2-fold site of O, both empty, with 6 O at 1.89 to 2.84 Å. A 4-fold site of Si is empty, 1.28 Å from the O and 2.27 Å from the Zr. Those two atoms are 2.52 Å apart.", "energy_eV": {"HSE06": -2901.626}, "of_which_Kumagai_Oba_correction_eV": 0, "nearest_atoms": ["O 0.24 1.06 -0.09", "Zr 0.39 -1.33 0.67", "O -1.07 1.10 0.47", "O 0.13 1.05 -1.50", "O -1.05 -1.32 -0.81", "O 1.04 -2.92 -0.12", "O -0.46 -2.10 2.22", "O 2.10 -1.12 1.79"], "next_state_found": {"method": "HSE06", "higher_by_eV": {"HSE06": 0.56}, "net_spin_μB": 2, "structure": "One O lies between the sites, with 1 O at 1.31 Å and 1 Zr at 2.42 Å. One O lies between the sites, with 1 Si at 1.61 Å and 1 Zr at 2.07 Å. One Zr lies about midway between a 2-fold site of O and a 4-fold site of Si, both empty, with 6 O at 1.93 to 2.42 Å. A 4-fold site of Si is empty, 1.76 Å from the O, 1.58 Å from the O and 2.17 Å from the Zr. A 2-fold site of O is empty, 3.00 Å from the O, 1.40 Å from the O and 3.23 Å from the Zr. The two empty sites are 1.61 Å apart. Its largest moments, in μB, are 0.80 on O, 0.64 on O, 0.32 on O and 0.14 on O."}}, {"method": "HSE06", "charge": -1, "stable_for_fermi_levels_eV": [2.56, 5.92], "net_spin_μB": 1, "structure": "One O lies between the sites, with 1 O at 1.31 Å and 1 Zr at 2.42 Å. One O lies between the sites, with 1 Si at 1.59 Å and 1 Zr at 2.10 Å. One Zr lies 0.74 Å from a 2-fold site of O, with 6 O at 1.96 to 2.42 Å. A 4-fold site of Si is empty, 3.16 Å from the O, 2.93 Å from the O and 1.03 Å from the Zr. A 4-fold site of Si is empty, 1.75 Å from the O, 1.64 Å from the O and 2.04 Å from the Zr. A 2-fold site of O is empty, 2.98 Å from the O, 1.43 Å from the O and 3.16 Å from the Zr. Its largest moments, in μB, are 0.65 on O and 0.31 on O.", "energy_eV": {"HSE06": -2899.062}, "of_which_Kumagai_Oba_correction_eV": 0.321, "nearest_atoms": ["O 1.17 0.46 -1.24", "O -0.57 0.74 0.76", "Zr 0.39 -1.10 0.44", "O 0.33 0.90 -2.15", "O 2.17 -1.03 1.56", "Si -1.25 2.12 1.17", "O -0.34 -2.12 1.94", "O -1.06 -1.32 -1.05", "O 1.18 -2.75 -0.39", "O -1.69 3.16 -0.01", "O -3.41 5.24 0.30"], "next_state_found": {"method": "HSE06", "higher_by_eV": {"HSE06": 1.89}, "net_spin_μB": 1, "structure": "One O lies between the sites, with 1 O at 1.29 Å and 1 Zr at 2.18 Å. One O lies between the sites, with 2 Si at 1.61 to 1.86 Å. One Zr lies 0.78 Å from a 4-fold site of Si, with 6 O at 1.90 to 2.89 Å. A 4-fold site of Si is empty, 1.61 Å from the O, 1.90 Å from the O and 2.39 Å from the Zr. A 2-fold site of O is empty, 1.21 Å from the O, 3.05 Å from the O and 1.19 Å from the Zr. A 2-fold site of O is empty, 2.57 Å from the O, 1.12 Å from the O and 3.61 Å from the Zr. Its largest moments, in μB, are 0.50 on O and 0.45 on O."}}, {"method": "HSE06", "charge": -2, "stable_for_fermi_levels_eV": [5.92, 5.95], "net_spin_μB": 0, "structure": "One O lies between the sites, with 1 O at 1.43 Å and 1 Zr at 1.99 Å. One O lies between the sites, with 2 Si at 1.60 to 1.85 Å. One Zr lies about midway between a 4-fold site of Si and a 2-fold site of O, both empty, with 6 O at 1.96 to 2.68 Å. A 4-fold site of Si is empty, 1.64 Å from the O, 1.94 Å from the O and 2.25 Å from the Zr. A 2-fold site of O is empty, 2.40 Å from the O, 1.09 Å from the O and 3.46 Å from the Zr. The two empty sites are 1.61 Å apart.", "energy_eV": {"HSE06": -2893.138}, "of_which_Kumagai_Oba_correction_eV": 1.268, "nearest_atoms": ["O -0.55 -0.97 0.36", "O 1.66 -0.19 -0.54", "Zr -2.15 0.20 0.60", "O -0.59 -1.24 -1.04", "Si 2.32 -0.14 0.92", "O -1.33 1.56 -0.84", "Si 0.95 -1.46 -1.69", "O -3.79 0.49 -0.43", "O -2.29 1.33 2.20", "O -3.11 -1.27 1.78", "O 2.24 1.22 1.90", "O 1.72 -0.85 -3.00"], "next_state_found": {"method": "HSE06", "higher_by_eV": {"HSE06": 1.47}, "net_spin_μB": 2, "structure": "One O lies between the sites, with 1 Si at 1.56 Å and 1 Zr at 1.99 Å. One O lies between the sites, with 2 Si at 1.60 to 1.65 Å. One O lies between the sites, with 1 Si at 1.58 Å and 1 Zr at 2.21 Å. One Zr lies between the sites, with 6 O at 1.99 to 2.23 Å. A 2-fold site of O is empty, 6.41 Å from the O, 1.06 Å from the O and 3.56 Å from the O. A 4-fold site of Si is empty, 2.25 Å from the O, 5.28 Å from the O and 3.05 Å from the O. A 4-fold site of Si is empty, 3.84 Å from the O, 3.14 Å from the O and 2.12 Å from the O. A 2-fold site of O is empty, 4.21 Å from the O, 1.65 Å from the O and 1.50 Å from the O. A 2-fold site of O is empty, 1.07 Å from the O, 4.87 Å from the O and 2.16 Å from the O. Its largest moments, in μB, are 0.92 on O, 0.86 on O and 0.10 on O."}}, {"method": "HSE06", "charge": -3, "stable_for_fermi_levels_eV": null, "net_spin_μB": 1, "structure": "One O lies between the sites, with 1 Si at 1.56 Å and 1 Zr at 1.99 Å. One O lies between the sites, with 1 Si at 1.57 Å and 1 Zr at 2.12 Å. One Zr lies between the sites, with 6 O at 1.99 to 2.25 Å. A 4-fold site of Si is empty, 2.24 Å from the O, 2.93 Å from the O and 1.06 Å from the Zr. A 4-fold site of Si is empty, 3.82 Å from the O, 2.33 Å from the O and 3.33 Å from the Zr. A 2-fold site of O is empty, 4.19 Å from the O, 1.53 Å from the O and 3.26 Å from the Zr. A 2-fold site of O is empty, 1.06 Å from the O, 2.18 Å from the O and 1.34 Å from the Zr. Its largest moments, in μB, are 0.53 on O and 0.41 on O.", "energy_eV": {"HSE06": -2886.928}, "of_which_Kumagai_Oba_correction_eV": 3.038}, {"method": "HSE06", "charge": -4, "stable_for_fermi_levels_eV": [5.95, 7.78], "net_spin_μB": 0, "structure": "One O lies between the sites, with 1 Si at 1.56 Å and 1 Zr at 1.98 Å. One O lies between the sites, with 1 Si at 1.57 Å and 1 Zr at 2.10 Å. One Zr lies between the sites, with 6 O at 1.98 to 2.28 Å. A 4-fold site of Si is empty, 2.28 Å from the O, 2.93 Å from the O and 1.08 Å from the Zr. A 4-fold site of Si is empty, 3.77 Å from the O, 2.33 Å from the O and 3.31 Å from the Zr. A 2-fold site of O is empty, 4.15 Å from the O, 1.51 Å from the O and 3.24 Å from the Zr. A 2-fold site of O is empty, 1.06 Å from the O, 2.21 Å from the O and 1.32 Å from the Zr.", "energy_eV": {"HSE06": -2881.232}, "of_which_Kumagai_Oba_correction_eV": 5.346, "nearest_atoms": ["O -1.63 0.51 0.93", "O 0.99 -0.68 0.19", "Zr -0.08 1.10 -0.16", "O 0.22 2.66 1.47", "Si 2.01 -1.84 0.45", "Si -1.96 -0.25 2.26", "O 0.02 -2.76 -2.85", "O 3.08 -2.18 -0.76", "O -1.34 2.56 -0.93", "O 1.74 1.87 -0.54", "O -0.55 0.19 -1.94", "O -1.11 -2.77 0.42", "O -2.70 0.79 3.28", "O -2.93 -1.51 1.93", "O -4.00 2.02 -0.71", "O 5.70 -1.91 -0.33"]}], "search": {"charges_tried": [-6, -5, -4, -3, -2, -1, 0, 1, 2], "r2SCAN_relaxations_in_the_small_cell": 355, "r2SCAN_relaxations_in_the_main_cell": 52, "HSE06_relaxations": 31}, "host_crystal": {"lattice": "relaxed in r²SCAN", "primitive_cell_Å": ["4.9208 0.0000 0.0000", "-2.4604 4.2615 0.0000", "0.0000 0.0000 5.4165"], "atoms_Å": ["Si 2.3079 0.0000 3.6110", "Si -1.1539 1.9987 1.8055", "Si 1.3064 2.2628 0.0000", "O -1.0889 3.1153 2.9720", "O 0.3069 1.7608 1.1665", "O 0.7820 3.6469 4.7775", "O 3.2424 0.6146 2.4444", "O 1.3715 1.1462 4.2499", "O 2.7673 2.5007 0.6389"], "static_permittivity_in_r2SCAN_xx_yy_zz": [4.4, 4.4, 4.6], "supercells": {"small": {"atoms": 72, "nearest_image_Å": 10.1}, "main": {"atoms": 144, "nearest_image_Å": 13, "matrix": [[-2, 1, 0], [-2, -3, 0], [2, 1, 2]], "k_point": [0.23, -0.23, -0.25]}, "large": {"atoms": 288, "nearest_image_Å": 16.9}}}, "notes_on_the_results": {"notes_with_values_in_HSE06_unless_they_name_another_method": ["Zr_Si–v_Si(+1) wasn't searched in full, and its shape wasn't carried to further charges.", "Zr_Si–v_Si(-2) is metastable: in r²SCAN the same atoms are 1.64 eV lower as another defect, which isn't counted and wasn't itself searched. There: One O lies between the sites, with 1 Si at 1.57 Å and 1 Zr at 2.08 Å. One O lies between the sites, with 1 O at 1.47 Å and 1 Zr at 2.16 Å. One Zr lies 0.59 Å from a 2-fold site of O, with 6 O at 2.06 to 2.16 Å. A 4-fold site of Si is empty, 1.54 Å from the O, 3.33 Å from the O and 1.45 Å from the Zr. A 2-fold site of O is empty, 1.04 Å from the O, 4.25 Å from the O and 2.73 Å from the Zr. A 4-fold site of Si is empty, 3.25 Å from the O, 1.59 Å from the O and 1.62 Å from the Zr.", "Zr_Si–v_Si(-2) is metastable: in HSE06 the same atoms are 1.65 eV lower as another defect, which isn't counted and wasn't itself searched. There: One O lies between the sites, with 1 O at 1.44 Å and 1 Zr at 2.11 Å. One O lies between the sites, with 1 Si at 1.57 Å and 1 Zr at 2.11 Å. One Zr lies 0.62 Å from a 2-fold site of O, with 6 O at 2.04 to 2.16 Å. A 4-fold site of Si is empty, 3.03 Å from the O, 2.98 Å from the O and 1.17 Å from the Zr. A 4-fold site of Si is empty, 1.77 Å from the O, 1.67 Å from the O and 1.89 Å from the Zr. A 2-fold site of O is empty, 3.10 Å from the O, 1.39 Å from the O and 3.06 Å from the Zr.", "Zr_Si–v_Si(-2) moves, in r²SCAN, by -0.24 eV in the large cell, so its energy isn't converged with the size.", "Zr_Si–v_Si(-4) is metastable: in r²SCAN the same atoms are 1.21 eV lower as another defect, which isn't counted and wasn't itself searched. There: One O lies between the sites, with 1 Si at 1.72 Å and 1 Zr at 1.96 Å. One O lies between the sites, with 2 Si at 1.61 to 1.82 Å. One Zr lies 0.42 Å from a 2-fold site of O, with 6 O at 1.96 to 2.20 Å. A 4-fold site of Si is empty, 2.70 Å from the O, 5.21 Å from the O and 1.30 Å from the Zr. A 2-fold site of O is empty, 2.58 Å from the O, 1.45 Å from the O and 2.95 Å from the Zr. A 4-fold site of Si is empty, 2.46 Å from the O, 2.87 Å from the O and 1.78 Å from the Zr. Of the host's other atoms, these have drawn together: Si–Si from 3.06 to 2.50 Å.", "Zr_Si–v_Si(-4) has rearranged so that its parts' sites are 4.39 Å apart, against 3.06 Å for the nearest such sites, so its binding and levels aren't those of a plain pair on nearest sites.", "Zr_Si–v_Si(-4) has a charge correction of 5.3 eV, so its energy is less sure.", "Zr_Si–v_Si(-4) fits a point charge poorly, so its correction may be off by 0.3 eV, by a rough estimate.", "In r²SCAN, at some Fermi levels, the atoms of Zr_Si–v_Si are lower as another defect of charge -2, which isn't counted. There: One O lies between the sites, with 1 Si at 1.57 Å and 1 Zr at 2.08 Å. One O lies between the sites, with 1 O at 1.47 Å and 1 Zr at 2.16 Å. One Zr lies 0.59 Å from a 2-fold site of O, with 6 O at 2.06 to 2.16 Å. A 4-fold site of Si is empty, 1.54 Å from the O, 3.33 Å from the O and 1.45 Å from the Zr. A 2-fold site of O is empty, 1.04 Å from the O, 4.25 Å from the O and 2.73 Å from the Zr. A 4-fold site of Si is empty, 3.25 Å from the O, 1.59 Å from the O and 1.62 Å from the Zr.", "No state of Zr_Si–v_Si(-5) was found, as each relaxation that ended had changed it into other defects or distorted the whole cell.", "The search of Zr_Si–v_Si(+1) was cut short, or few of its relaxations ended as this defect, so a lower state may be missing.", "Zr_Si–v_Si(+2) has a state in which atoms of the host have joined or left their sites to take the further holes, which isn't counted. It would lie under the less positive charges for a Fermi level below 0.62 eV.", "Zr_Si(-2) has a state in which atoms of the host have left their sites to take the further electrons, which isn't counted. It would lie under the more positive charges for a Fermi level above 7.19 eV.", "v_Si(-2) has more of the host's atoms off their sites than at -4, so its further carriers may be held by the rearranged host as much as by the defect.", "v_Si(-3) has a charge correction of 3.2 eV, so its energy is less sure.", "v_Si(-3) fits a point charge poorly, so its correction may be off by 0.3 eV, by a rough estimate.", "v_Si(-4) moves, in r²SCAN, by -0.25 eV in the large cell, so its energy isn't converged with the size.", "v_Si(-4) has a charge correction of 5.5 eV, so its energy is less sure.", "v_Si(-4) fits a point charge poorly, so its correction may be off by 0.4 eV, by a rough estimate.", "v_Si(+1) has a state in which atoms of the host have joined or left their sites to take the further holes, which isn't counted. It would lie under the less positive charges for a Fermi level below 1.34 eV.", "v_Si(+2) has a state in which atoms of the host have joined or left their sites to take the further holes, which isn't counted. It would lie under the less positive charges for a Fermi level below 1.71 eV."]}, "run_times": ["search of many r²SCAN relaxations, four at a time, in the small cell, 14 runs (71 to 72 atoms): 342 to 1,796 s each on 16 vCPUs (AMD EPYC).", "r²SCAN relaxation, in the main cell, 53 runs: 29 to 315 s each on 8 vCPUs (AMD EPYC).", "HSE06 band edges, in the primitive cell (9 atoms): 14 s on 32 vCPUs (AMD EPYC).", "r²SCAN band edges, in the primitive cell, 2 runs (9 atoms): 5 to 16 s each on 32 vCPUs (AMD EPYC).", "HSE06 relaxation, in the main cell, 32 runs: 5 to 26 s each on one H100.", "r²SCAN relaxation, in the large cell: 27 s on 32 vCPUs (AMD EPYC).", "r²SCAN relaxation, in the large cell, 4 runs: 6 to 9 s each on one H100.", "PBE0 relaxation, in the main cell, 5 runs: 5 to 8 s each on one H100.", "PBE0 band edges, in the primitive cell (9 atoms): 12 s on 32 vCPUs (AMD EPYC)."]}